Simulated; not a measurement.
{"material": "Rh₂Ge on diamond(001)", "family": "contacts to diamond", "design": {"semiconductor": "diamond", "face": "(001)", "contact": "Rh2Ge", "termination": null}, "name": "Rh₂Ge on diamond(001)", "semiconductor": "diamond", "semiconductor_face": "(001)", "contact": "Rh2Ge", "contact_structure": "Co₂Si type", "contact_space_group": "Pnma", "spin": "none, so any magnetic order is left out", "terminating_element": null, "segregated_element": null, "method": "Periodic cells of alternating semiconductor and contact, each with two interfaces and its own orientation of the contact, which takes the strain. The learned potential PET-MAD chose each cell's endings and arrangement. Our DFT code then relaxed all but the semiconductor's middle in r²SCAN (PAW, 480 eV). A barrier joins r²SCAN's Fermi level to the bulk's HSE06 band edges through the electrostatic potential in that middle, with spin–orbit coupling in the valence edge. It and the interface energy are means of the cell's two interfaces. The interface energy is against the bulk semiconductor and the strained contact, whose strain energy is the learned potential's, at the chemical potentials given, which are in the middle of any range that is left free, and against the pure element for any added atoms. That with no reservoir has each cell at the potentials that favour it least, of those that the two crystals allow. A relaxation has settled once its forces are under 0.12 eV/Å and the next step promises under 0.03 eV, or once they are under 0.35 eV/Å and two steps have gained under 0.03 eV.", "check_against_measurements": {"summary": "This method failed its comparison with measurements on such contacts. Against published hole barriers of 38 contacts on bare or terminated diamond, it was 0.62 eV off (root mean square), and 0.31 eV too high on average. The difference between two contacts or terminations was 0.66 eV off, which ties with the 0.67 eV of predicting none. Compounds and interface energies are unchecked. That comparison came before terminated faces were made to keep their order, and a rerun of most of those cases was no better. The calculated gap is 5.30 eV, against a measured 5.47 (as quoted by Baumann and Nemanich, Journal of Applied Physics 83, 2072, 1998). So these values are this method's, and aren't known to be a real contact's.", "properties": {}}, "notes": ["with one cell, the barrier is that of the arrangement found, and another search could give a different one", "every interface is clean and at 0 K; the search lets the outer 3 to 4 Å of each crystal mix, which for a reactive metal can take up most or all of the contact, as that may be only 11 Å thick", "the search is short and can miss the lowest arrangement, and the barriers have no image lowering or band bending", "the k-mesh is shifted to leave out the zone's centre, so states at a band's very edge aren't sampled; a negative barrier means that the Fermi level lies in the band, and its size is rough", "VASP supplied the band edges' small steps from the k-mesh to the true extrema, and the spin–orbit shift"], "caution": "Some of these results are doubtful; see the notes after them.", "electron_barrier_eV": 4.63, "hole_barrier_eV": 0.67, "hse06_band_gap_eV": 5.3, "interface_energy_J_per_m2": 4.42, "interface_energy_with_no_reservoir_J_per_m2": 4.47, "values_are": "means over the cells", "cells_without_a_result": 0, "barrier_standard_error_eV": 0.15, "barrier_standard_error_is": "from the difference between a cell's two interfaces", "chemical_potentials_against_the_elements_eV": {"C": 0.0, "Rh": -0.35, "Ge": -0.7}, "cells": [{"contact_face": "(100)", "contact_strains_percent": [-0.3, -5.8], "area_angstrom2": 57.1, "formula": "C180Ge16Rh33", "electron_barrier_eV": 4.63, "hole_barrier_eV": 0.67, "interface_energy_J_per_m2": 4.42, "rough_electron_barriers_at_the_semiconductors_upper_and_lower_faces_from_the_field_in_its_middle_eV": [4.47, 4.78], "k_mesh": [4, 4, 1], "largest_force_eV_per_angstrom": 0.174, "relaxation_settled": true, "thickest_mixed_layer_angstrom": 0.0, "contact_atoms": 49, "contact_atoms_over_3.6_angstrom_from_the_semiconductors": 28, "structure_from_the_learned_potential": {"lattice_angstrom": [[7.553, 0.0, 0.0], [0.0, 7.553, 0.0], [-3.622, 3.172, 30.766]], "species": ["Rh", "Rh", "Rh", "Rh", "Rh", "Rh", "Ge", "Ge", "Ge", "Rh", "Rh", "Rh", "Rh", "Ge", "C", "C", "C", "C", "C", "C", "C", "C", "C", "C", "C", "C", "C", "C", "C", "C", "C", "C", "C", "C", "C", "C", "C", "C", "C", "C", "C", "C", "C", "C", "C", "C", "C", "C", "C", "C", "C", "C", "C", "C", "C", "C", "C", "C", "C", "C", "C", "C", "C", "C", "C", "C", "C", "C", "C", "C", "C", "C", "C", "C", "C", "C", "C", "C", "C", "C", "C", "C", "C", "C", "C", "C", "C", "C", "C", "C", "C", "C", "C", "C", "C", "C", "C", "C", "C", "C", "C", "C", "C", "C", "C", "C", "C", "C", "C", "C", "C", "C", "C", "C", "C", "C", "C", "C", "C", "C", "C", "C", "C", "C", "C", "C", "C", "C", "C", "C", "C", "C", "C", "C", "C", "C", "C", "C", "C", "C", "C", "C", "C", "C", "C", "C", "C", "C", "C", "C", "C", "C", "C", "C", "C", "C", "C", "C", "C", "C", "C", "C", "C", "C", "C", "C", "C", "C", "C", "C", "C", "C", "C", "C", "C", "C", "C", "C", "C", "C", "C", "C", "C", "C", "C", "C", "C", "C", "C", "C", "C", "C", "C", "C", "Rh", "Rh", "Rh", "Rh", "Rh", "Ge", "Ge", "Ge", "Ge", "Rh", "Rh", "Rh", "Rh", "Rh", "Rh", "Rh", "Rh", "Ge", "Ge", "Ge", "Ge", "Rh", "Rh", "Rh", "Rh", "Rh", "Rh", "Rh", "Rh", "Ge", "Ge", "Ge", "Ge", "Rh", "Rh"], "cartesian_positions_angstrom": [[3.391, 4.458, -12.314], [3.231, 0.546, -12.253], [0.364, 2.513, -11.922], [0.55, 6.181, -11.738], [5.186, 2.376, -11.338], [5.164, 6.447, -11.139], [2.624, 2.579, -10.957], [6.51, 4.425, -10.718], [2.71, 6.217, -10.579], [1.209, 1.0, -9.566], [3.842, 0.865, -9.547], [1.172, 4.075, -9.519], [4.013, 4.155, -9.518], [6.33, 0.989, -9.434], [6.175, 4.079, -8.803], [1.247, 2.517, -8.124], [3.802, 2.511, -8.12], [6.284, 2.694, -8.082], [1.25, 7.132, -7.955], [6.298, 7.097, -7.944], [1.258, 5.457, -7.934], [3.785, 7.119, -7.911], [3.799, 5.46, -7.893], [6.288, 5.306, -7.865], [2.524, 2.519, -7.27], [7.556, 2.552, -7.223], [5.031, 2.528, -7.211], [2.51, 7.431, -7.117], [7.548, 7.423, -7.115], [2.518, 5.142, -7.107], [5.048, 7.427, -7.105], [0.018, 5.134, -7.061], [5.026, 5.138, -7.028], [2.516, 1.23, -6.326], [7.556, 1.24, -6.315], [2.523, 3.797, -6.306], [5.033, 1.23, -6.299], [0.015, 3.801, -6.262], [5.016, 3.796, -6.256], [2.523, 6.29, -6.113], [7.55, 6.291, -6.102], [5.039, 6.301, -6.092], [6.296, 1.25, -5.4], [1.266, 1.256, -5.391], [3.762, 1.257, -5.39], [1.268, 3.779, -5.377], [6.292, 3.771, -5.359], [3.771, 3.774, -5.368], [1.264, 6.294, -5.274], [3.778, 6.298, -5.256], [6.292, 6.3, -5.254], [1.263, 2.519, -4.479], [6.295, 2.503, -4.475], [3.772, 2.514, -4.474], [6.298, 0.018, -4.435], [3.775, 0.017, -4.438], [1.256, 0.005, -4.44], [3.773, 5.022, -4.434], [1.262, 5.029, -4.435], [6.297, 5.026, -4.43], [0.0, 0.0, -3.561], [0.0, 2.518, -3.561], [0.0, 5.036, -3.561], [2.518, 0.0, -3.561], [2.518, 2.518, -3.561], [2.518, 5.036, -3.561], [5.036, 0.0, -3.561], [5.036, 2.518, -3.561], [5.036, 5.036, -3.561], [0.0, 1.259, -2.67], [0.0, 3.777, -2.67], [0.0, 6.294, -2.67], [2.518, 1.259, -2.67], [2.518, 3.777, -2.67], [2.518, 6.294, -2.67], [5.036, 1.259, -2.67], [5.036, 3.777, -2.67], [5.036, 6.294, -2.67], [1.259, 6.294, -1.78], [1.259, 1.259, -1.78], [1.259, 3.777, -1.78], [3.777, 6.294, -1.78], [3.777, 1.259, -1.78], [3.777, 3.777, -1.78], [6.294, 6.294, -1.78], [6.294, 1.259, -1.78], [6.294, 3.777, -1.78], [1.259, 7.553, -0.89], [1.259, 2.518, -0.89], [1.259, 5.036, -0.89], [3.777, 7.553, -0.89], [3.777, 2.518, -0.89], [3.777, 5.036, -0.89], [6.294, 7.553, -0.89], [6.294, 2.518, -0.89], [6.294, 5.036, -0.89], [2.518, 5.036, 0.0], [2.518, 0.0, 0.0], [2.518, 2.518, 0.0], [5.036, 5.036, 0.0], [5.036, 0.0, 0.0], [5.036, 2.518, 0.0], [7.553, 5.036, 0.0], [7.553, 0.0, 0.0], [7.553, 2.518, 0.0], [2.518, 6.294, 0.89], [2.518, 1.259, 0.89], [2.518, 3.777, 0.89], [5.036, 6.294, 0.89], [5.036, 1.259, 0.89], [5.036, 3.777, 0.89], [7.553, 6.294, 0.89], [7.553, 1.259, 0.89], [7.553, 3.777, 0.89], [3.777, 3.777, 1.78], [3.777, 6.294, 1.78], [3.777, 1.259, 1.78], [6.294, 3.777, 1.78], [6.294, 6.294, 1.78], [6.294, 1.259, 1.78], [1.259, 3.777, 1.78], [1.259, 6.294, 1.78], [1.259, 1.259, 1.78], [3.777, 5.036, 2.67], [3.777, 7.553, 2.67], [3.777, 2.518, 2.67], [6.294, 5.036, 2.67], [6.294, 7.553, 2.67], [6.294, 2.518, 2.67], [1.259, 5.036, 2.67], [1.259, 7.553, 2.67], [1.259, 2.518, 2.67], [5.036, 2.518, 3.561], [5.036, 5.036, 3.561], [5.036, 0.0, 3.561], [7.553, 2.518, 3.561], [7.553, 5.036, 3.561], [7.553, 0.0, 3.561], [2.518, 2.518, 3.561], [2.518, 5.036, 3.561], [2.518, 0.0, 3.561], [5.034, 1.273, 4.438], [5.034, 6.28, 4.438], [2.519, 1.278, 4.437], [2.514, 6.279, 4.438], [-0.001, 6.279, 4.441], [-0.0, 1.272, 4.436], [5.038, 3.776, 4.474], [7.555, 3.778, 4.475], [2.509, 3.774, 4.474], [6.294, 6.282, 5.316], [3.776, 1.272, 5.317], [1.257, 1.274, 5.32], [3.773, 6.285, 5.318], [6.294, 1.27, 5.317], [1.256, 6.282, 5.323], [3.774, 3.778, 5.372], [1.255, 3.776, 5.386], [6.297, 3.779, 5.381], [1.253, 0.0, 6.151], [6.293, 0.0, 6.148], [3.774, 7.555, 6.149], [6.286, 5.05, 6.269], [3.771, 5.044, 6.266], [6.294, 2.506, 6.266], [3.779, 2.508, 6.265], [1.252, 5.044, 6.277], [1.256, 2.508, 6.278], [2.515, 0.003, 6.991], [-0.004, 7.554, 6.994], [5.036, -0.0, 6.992], [5.03, 5.068, 7.174], [2.506, 5.059, 7.187], [5.036, 2.49, 7.176], [2.514, 2.498, 7.187], [-0.003, 5.06, 7.188], [0.002, 2.494, 7.196], [2.513, 6.402, 7.982], [5.038, 6.408, 7.986], [-0.008, 6.41, 7.988], [5.029, 1.151, 7.987], [2.517, 1.153, 7.985], [7.549, 1.149, 7.989], [2.574, 3.777, 8.066], [7.497, 3.781, 8.078], [5.038, 3.781, 8.09], [3.774, 6.72, 8.788], [1.254, 6.771, 8.782], [1.255, 0.785, 8.787], [3.771, 0.828, 8.794], [6.289, 6.717, 8.818], [6.293, 0.844, 8.81], [3.78, 3.781, 8.914], [6.294, 3.777, 8.943], [1.261, 3.772, 9.694], [3.687, 2.285, 10.333], [3.693, 5.277, 10.338], [6.406, 2.292, 10.386], [6.412, 5.262, 10.384], [1.203, 6.028, 10.739], [1.197, 1.518, 10.744], [5.061, 7.528, 11.452], [5.05, 3.778, 11.876], [2.686, 7.55, 11.953], [2.407, 3.782, 12.134], [7.309, 7.532, 12.291], [7.344, 3.791, 12.682], [4.29, 1.869, 13.121], [4.277, 5.673, 13.131], [1.497, 1.829, 13.602], [1.511, 5.722, 13.646], [6.692, 1.85, 14.1], [6.709, 5.695, 14.166], [2.846, 7.558, 14.499], [2.842, 3.772, 14.537], [5.329, 7.543, 14.835], [5.322, 3.783, 14.837], [0.546, 7.57, 15.556], [0.579, 3.759, 15.52], [3.514, 1.89, 15.924], [3.523, 5.657, 15.956], [6.296, 1.901, 16.585], [6.304, 5.655, 16.685], [1.125, 1.925, 17.151], [1.177, 5.635, 17.02], [4.975, 7.578, 17.354], [4.924, 3.733, 17.383], [2.514, 7.577, 17.67], [2.559, 3.737, 17.784]]}, "structure_relaxed_in_r2scan": {"lattice_angstrom": [[7.553, 0.0, 0.0], [0.0, 7.553, 0.0], [-3.566, 3.217, 30.766]], "species": ["Rh", "Rh", "Rh", "Rh", "Rh", "Rh", "Ge", "Ge", "Ge", "Rh", "Rh", "Rh", "Rh", "Ge", "C", "C", "C", "C", "C", "C", "C", "C", "C", "C", "C", "C", "C", "C", "C", "C", "C", "C", "C", "C", "C", "C", "C", "C", "C", "C", "C", "C", "C", "C", "C", "C", "C", "C", "C", "C", "C", "C", "C", "C", "C", "C", "C", "C", "C", "C", "C", "C", "C", "C", "C", "C", "C", "C", "C", "C", "C", "C", "C", "C", "C", "C", "C", "C", "C", "C", "C", "C", "C", "C", "C", "C", "C", "C", "C", "C", "C", "C", "C", "C", "C", "C", "C", "C", "C", "C", "C", "C", "C", "C", "C", "C", "C", "C", "C", "C", "C", "C", "C", "C", "C", "C", "C", "C", "C", "C", "C", "C", "C", "C", "C", "C", "C", "C", "C", "C", "C", "C", "C", "C", "C", "C", "C", "C", "C", "C", "C", "C", "C", "C", "C", "C", "C", "C", "C", "C", "C", "C", "C", "C", "C", "C", "C", "C", "C", "C", "C", "C", "C", "C", "C", "C", "C", "C", "C", "C", "C", "C", "C", "C", "C", "C", "C", "C", "C", "C", "C", "C", "C", "C", "C", "C", "C", "C", "C", "C", "C", "C", "C", "C", "Rh", "Rh", "Rh", "Rh", "Rh", "Ge", "Ge", "Ge", "Ge", "Rh", "Rh", "Rh", "Rh", "Rh", "Rh", "Rh", "Rh", "Ge", "Ge", "Ge", "Ge", "Rh", "Rh", "Rh", "Rh", "Rh", "Rh", "Rh", "Rh", "Ge", "Ge", "Ge", "Ge", "Rh", "Rh"], "cartesian_positions_angstrom": [[3.359, 4.432, -12.306], [3.087, 0.484, -12.203], [0.313, 2.438, -11.932], [0.518, 6.18, -11.797], [5.132, 2.275, -11.334], [5.129, 6.444, -11.166], [2.604, 2.579, -10.958], [6.449, 4.379, -10.685], [2.658, 6.146, -10.531], [1.202, 1.057, -9.576], [3.792, 0.804, -9.546], [1.128, 4.086, -9.551], [3.995, 4.162, -9.548], [6.325, 1.011, -9.388], [6.236, 4.085, -8.794], [1.228, 2.526, -8.116], [3.794, 2.534, -8.118], [6.283, 2.695, -8.075], [1.251, 7.141, -7.951], [6.287, 7.096, -7.943], [1.254, 5.444, -7.936], [3.795, 7.096, -7.899], [3.796, 5.445, -7.89], [6.291, 5.305, -7.856], [2.518, 2.52, -7.273], [7.551, 2.551, -7.221], [5.024, 2.535, -7.219], [2.514, 7.454, -7.117], [7.548, 7.442, -7.122], [2.518, 5.129, -7.104], [5.041, 7.433, -7.099], [0.015, 5.122, -7.059], [5.027, 5.122, -7.032], [2.516, 1.234, -6.316], [7.546, 1.243, -6.312], [2.517, 3.798, -6.302], [5.041, 1.238, -6.304], [0.017, 3.796, -6.264], [5.018, 3.795, -6.256], [2.513, 6.294, -6.121], [7.555, 6.295, -6.117], [5.042, 6.292, -6.094], [6.296, 1.253, -5.39], [1.257, 1.255, -5.394], [3.775, 1.253, -5.392], [1.267, 3.781, -5.375], [6.295, 3.777, -5.365], [3.768, 3.778, -5.37], [1.259, 6.296, -5.277], [3.773, 6.296, -5.273], [6.3, 6.298, -5.265], [1.262, 2.519, -4.48], [6.296, 2.514, -4.475], [3.772, 2.516, -4.478], [6.296, 0.011, -4.437], [3.774, 0.008, -4.441], [1.26, 0.008, -4.443], [3.771, 5.029, -4.435], [1.262, 5.028, -4.436], [6.296, 5.028, -4.434], [0.0, 0.0, -3.561], [0.0, 2.518, -3.561], [0.0, 5.036, -3.561], [2.518, 0.0, -3.561], [2.518, 2.518, -3.561], [2.518, 5.036, -3.561], [5.036, 0.0, -3.561], [5.036, 2.518, -3.561], [5.036, 5.036, -3.561], [0.0, 1.259, -2.67], [0.0, 3.777, -2.67], [0.0, 6.294, -2.67], [2.518, 1.259, -2.67], [2.518, 3.777, -2.67], [2.518, 6.294, -2.67], [5.036, 1.259, -2.67], [5.036, 3.777, -2.67], [5.036, 6.294, -2.67], [1.259, 6.294, -1.78], [1.259, 1.259, -1.78], [1.259, 3.777, -1.78], [3.777, 6.294, -1.78], [3.777, 1.259, -1.78], [3.777, 3.777, -1.78], [6.294, 6.294, -1.78], [6.294, 1.259, -1.78], [6.294, 3.777, -1.78], [1.259, 7.553, -0.89], [1.259, 2.518, -0.89], [1.259, 5.036, -0.89], [3.777, 7.553, -0.89], [3.777, 2.518, -0.89], [3.777, 5.036, -0.89], [6.294, 7.553, -0.89], [6.294, 2.518, -0.89], [6.294, 5.036, -0.89], [2.518, 5.036, 0.0], [2.518, 0.0, 0.0], [2.518, 2.518, 0.0], [5.036, 5.036, 0.0], [5.036, 0.0, 0.0], [5.036, 2.518, 0.0], [7.553, 5.036, 0.0], [7.553, 0.0, 0.0], [7.553, 2.518, 0.0], [2.518, 6.294, 0.89], [2.518, 1.259, 0.89], [2.518, 3.777, 0.89], [5.036, 6.294, 0.89], [5.036, 1.259, 0.89], [5.036, 3.777, 0.89], [7.553, 6.294, 0.89], [7.553, 1.259, 0.89], [7.553, 3.777, 0.89], [3.777, 3.777, 1.78], [3.777, 6.294, 1.78], [3.777, 1.259, 1.78], [6.294, 3.777, 1.78], [6.294, 6.294, 1.78], [6.294, 1.259, 1.78], [1.259, 3.777, 1.78], [1.259, 6.294, 1.78], [1.259, 1.259, 1.78], [3.777, 5.036, 2.67], [3.777, 7.553, 2.67], [3.777, 2.518, 2.67], [6.294, 5.036, 2.67], [6.294, 7.553, 2.67], [6.294, 2.518, 2.67], [1.259, 5.036, 2.67], [1.259, 7.553, 2.67], [1.259, 2.518, 2.67], [5.036, 2.518, 3.561], [5.036, 5.036, 3.561], [5.036, 0.0, 3.561], [7.553, 2.518, 3.561], [7.553, 5.036, 3.561], [7.553, 0.0, 3.561], [2.518, 2.518, 3.561], [2.518, 5.036, 3.561], [2.518, 0.0, 3.561], [5.037, 1.273, 4.439], [5.036, 6.28, 4.44], [2.517, 1.273, 4.441], [2.517, 6.28, 4.441], [0.0, 6.28, 4.441], [0.001, 1.273, 4.441], [5.031, 3.777, 4.472], [7.556, 3.776, 4.474], [2.518, 3.777, 4.473], [6.294, 6.28, 5.321], [3.778, 1.272, 5.32], [1.258, 1.273, 5.324], [3.777, 6.281, 5.322], [6.295, 1.274, 5.321], [1.258, 6.28, 5.323], [3.774, 3.776, 5.385], [1.261, 3.776, 5.384], [6.293, 3.777, 5.375], [1.257, 0.0, 6.152], [6.294, 0.001, 6.148], [3.779, 7.554, 6.152], [6.293, 5.04, 6.27], [3.781, 5.045, 6.274], [6.293, 2.513, 6.27], [3.78, 2.507, 6.274], [1.257, 5.042, 6.279], [1.257, 2.511, 6.279], [2.519, -0.0, 6.989], [-0.006, 7.553, 6.994], [5.041, 0.0, 6.996], [5.038, 5.067, 7.182], [2.509, 5.06, 7.189], [5.038, 2.486, 7.183], [2.508, 2.492, 7.191], [0.007, 5.062, 7.192], [0.006, 2.491, 7.193], [2.518, 6.394, 7.981], [5.038, 6.393, 7.985], [-0.004, 6.395, 7.987], [5.037, 1.16, 7.987], [2.518, 1.158, 7.983], [7.55, 1.158, 7.988], [2.589, 3.777, 8.071], [7.484, 3.777, 8.07], [5.036, 3.776, 8.112], [3.773, 6.724, 8.79], [1.259, 6.759, 8.777], [1.259, 0.795, 8.778], [3.772, 0.83, 8.791], [6.298, 6.703, 8.811], [6.298, 0.849, 8.811], [3.764, 3.777, 8.933], [6.309, 3.776, 8.937], [1.262, 3.768, 9.707], [3.716, 2.224, 10.37], [3.722, 5.336, 10.374], [6.433, 2.282, 10.395], [6.438, 5.264, 10.388], [1.218, 6.012, 10.723], [1.214, 1.53, 10.736], [5.09, 7.535, 11.416], [5.09, 3.779, 11.881], [2.681, 7.544, 11.956], [2.463, 3.791, 12.154], [7.356, 7.531, 12.322], [7.403, 3.809, 12.704], [4.336, 1.852, 13.09], [4.337, 5.7, 13.105], [1.54, 1.845, 13.663], [1.562, 5.716, 13.724], [6.726, 1.843, 14.06], [6.747, 5.718, 14.15], [2.895, 7.565, 14.476], [2.859, 3.773, 14.581], [5.36, 7.552, 14.848], [5.338, 3.784, 14.808], [0.581, 7.589, 15.585], [0.581, 3.764, 15.554], [3.57, 1.874, 15.919], [3.572, 5.684, 15.953], [6.319, 1.881, 16.55], [6.344, 5.683, 16.665], [1.129, 1.936, 17.166], [1.216, 5.647, 17.015], [4.97, 7.571, 17.379], [4.949, 3.75, 17.326], [2.528, 7.585, 17.709], [2.591, 3.74, 17.713]]}}], "notes_on_the_results": {"notes": ["at hole barriers under 0.59 eV the Fermi level is inside r²SCAN's own valence band, whose holes may hold the barrier up"]}, "run_times": ["structure search with the learned potential PET-MAD (229 atoms): 1,431 s on 16 vCPUs (AMD EPYC).", "r²SCAN relaxation in our DFT code (229 atoms): 740 s on 16 vCPUs (Intel Xeon).", "r²SCAN single point in our DFT code (229 atoms): 770 s on 16 vCPUs (AMD EPYC)."]}